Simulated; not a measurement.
{"formula": "PtSbP", "space_group": "P2_13", "property": "orbital make-up of the electronic states", "method": {"name": "r²SCAN, with Löwdin's projections of the states", "program": "our DFT code", "known_error": "In our tests on 61 crystals, our DFT code and VASP agreed within 0.05 eV on a centre and 1 point on a share nine times in ten, but another choice of orbitals often changes a share by 10 to 60% of itself, and typically moves a centre by 0.1 eV, or by 0.3 for an early metal's d and 0.7 for a metal's p."}, "notes": ["Our DFT code projects the states on free atoms' orbitals, made orthogonal by Löwdin's method, and our own script averages over energy, so counts and shares are approximate.", "A shell's centre is the mean energy of the middle 80% of its filled states, over all its element's atoms, and its marks are the means around their 10% and 90% points. Its count includes its share of the bonds, so a formally empty shell has one too.", "Energies are from the valence-band top, and states are counted down to −12 eV, or −17 for Sb 5s, Sb 5p and P 3p. A shell may have gaps between its marks, so its centre is a mean and needn't be a level. Weight in a distant band can pull a mark far out, and the centre too.", "The shares of the highest filled and the lowest empty state are means over any states that are degenerate with them. Those within 0.3 eV can differ, since a flatter band nearby can outweigh that state.", "The rest of the states lies in shells that aren't named, such as most elements' outer s, or in no orbital, as between the atoms. Most metals' empty p shells aren't projected on, so their neighbours' counts and shares take in part of that weight.", "These states are calculated without spin–orbit coupling, which would split Pt 5d and Sb 5p."], "caution": "The crystal's structure or ground state is in some doubt; see the notes after the results.", "structure": {"cell": {"a": 6.119}, "sites": [["Pt", "4a", 0.0178, 0.0178, 0.0178], ["Sb", "4a", 0.3817, 0.3817, 0.3817], ["P", "4a", 0.6184, 0.6184, 0.6184]], "relaxed_in": "r²SCAN", "starting_structure": "a calculated one from the Alexandria database"}, "values": {"filled_shells": {"Pt 5d": {"electrons_per_atom": 8.8, "centre_eV": -4.36, "lower_mark_eV": -6.5, "upper_mark_eV": -2.6}, "Sb 5s": {"electrons_per_atom": 1.7, "centre_eV": -9.55, "lower_mark_eV": -12.5, "upper_mark_eV": -3.8}, "Sb 5p": {"electrons_per_atom": 3.1, "centre_eV": -3.79, "lower_mark_eV": -8.4, "upper_mark_eV": -0.9}, "P 3p": {"electrons_per_atom": 3.6, "centre_eV": -3.87, "lower_mark_eV": -7.4, "upper_mark_eV": -0.9}}, "shares_within_0.3_eV_of_the_valence_band_top_percent": {"P 3p": 41, "Sb 5p": 40, "Pt 5d": 8, "Sb 5s": 1, "the rest": 9}, "shares_within_0.3_eV_of_the_conduction_band_bottom_percent": {"Pt 5d": 37, "P 3p": 20, "Sb 5p": 19, "Sb 5s": 9, "the rest": 14}, "shares_of_the_highest_filled_state_percent": {"P 3p": 44, "Sb 5p": 41, "Pt 5d": 6, "the rest": 9}, "shares_of_the_lowest_empty_state_percent": {"Pt 5d": 44, "Sb 5s": 17, "Sb 5p": 11, "P 3p": 6, "the rest": 22}}, "ground_state": {"method": "r²SCAN", "program": "our DFT code", "energy_above_hull_meV_per_atom": 83, "magnetic_order": "none"}, "notes_on_the_results": {"notes": ["The remaining notes are on the crystal's structure and ground state.", "Without spin–orbit coupling, a narrow gap in r²SCAN of a compound of Sb, Te, Hg or Tl can be too wide as well as too narrow."]}, "run_times": {"this_property": ["Our DFT code, r²SCAN single point with density of states (12 atoms, 5×5×5 k-mesh, 9×9×9 k-mesh for the density of states): 31 s on 16 vCPUs (Intel Xeon)."]}}